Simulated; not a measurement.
{"formula": "SrMnF5", "space_group": "C2/c", "property": "lattice thermal conductivity", "of": {"temperature_K": 300}, "method": {"name": "the phonons' Boltzmann equation by relaxation times, with three-phonon and isotope scattering but none by spins, and wave-like tunnelling between branches, on forces from r²SCAN+U", "program": "The DFT code and phono3py 4.13, with our own scripts for the force constants", "known_error": "In our tests near 300 K, some in PBEsol, crystals that were too anharmonic for this method or had imaginary modes came out at 0.3 to 4 times the measured value."}, "notes": ["The crystal is taken as perfectly ordered, and any mixing of its elements on one kind of site, as in a solid solution, would usually lower the conductivity, and greatly if their masses differ widely.", "The forces are those of the antiferromagnetic state that was calculated, at 0 K. Heat that the spins carry is left out, and so is their scattering of phonons. That scattering would lower the lattice's part, above all where the spins are disordered. In our test at 300 K, MnF₂, MnO and MnTe, and NiO and Fe₂O₃ with a U, came out at 0.7 to 1.4 times their measured conductivities, but Cr₂O₃ at 3.4 times.", "An element's sites are numbered in the order in which the structure lists them.", "Wavevectors q are in the reciprocal axes of the conventional cell.", "The remaining notes are on the crystal's structure and ground state.", "In our tests on five chlorides and bromides, the gap in r²SCAN with a U was up to 1.5 eV too narrow. We have tested no fluoride, whose gap may be several eV too narrow.", "r²SCAN+U can choose the wrong magnetic order, or give one to a crystal that really has none."], "caution": "Some of these results are doubtful; see the notes after them.", "values": {"conductivity_W_per_m_K": null}, "structure": {"cell": {"a": 9.361, "b": 6.555, "c": 8.163, "beta": 115.99}, "sites": [["Sr", "4e", 0, 0.4528, 0.25], ["Mn", "4a", 0, 0, 0], ["F", "4e", 0, 0.075, 0.25], ["F", "8f", 0.008, 0.2889, 0.9729], ["F", "8f", 0.2166, 0.0124, 0.6103]], "relaxed_in": "r²SCAN+U (U = 1.7 eV on Mn)", "starting_structure": "a calculated one, made by putting other elements into a structure from the Materials Project or the Crystallography Open Database and relaxing it with the learned potential PET-OMat"}, "ground_state": {"method": "r²SCAN+U", "program": "dft", "energy_above_hull_meV_per_atom": 0, "magnetic_order": "antiferromagnetic"}, "notes_on_the_results": {"notes": ["The conductivity isn't settled, since the fitted force constants give imaginary phonons, among them one of 10i cm⁻¹ at q = (1/2, 1/2, 0) (in the Brillouin zone of C2/c), with 100% of its kinetic energy on F (58% on F3 and 29% on F1), which may be the fit's error or a real instability.", "With the imaginary modes simply left out, phono3py gives 1.2 W/(m K) at 300 K, as a mean over directions, with principal values from 0.94 to 1.5. That is by relaxation times and tunnelling, and without four-phonon scattering. It may be far off, and counts as no value. In our test in DFT, five real crystals with modes of up to 110i cm⁻¹ came out at 0.3 to 1.9 times their measured conductivities.", "In its harmonic spectrum, by frozen waves, a mode at Γ or on the zone's boundary is too soft, beside the calculation's noise, to be sure of its frequency or that it's real."]}, "run_times": {"this_property": ["Drawing of randomly displaced supercells: 2 s on 4 vCPUs (AMD EPYC).", "r²SCAN+U single point, 102 runs (spin-polarised): from 13 s (42 atoms, 6 k-points) to 49 s (70 atoms, 9 k-points) on 16 vCPUs (AMD EPYC), summing to 42 min.", "r²SCAN+U single point, 2 runs (42 atoms, 4 k-points, spin-polarised): 27 to 28 s each on 4 vCPUs (AMD EPYC).", "PBEsol+U single point, 4 runs (14 atoms, spin-polarised): from 10 s (30 k-points, light settings) to 17 s (48 k-points) on 4 vCPUs (AMD EPYC), summing to 53 s.", "PBEsol+U single point (14 atoms, 189 k-points, spin-polarised): 17 s on 16 vCPUs (AMD EPYC).", "PBEsol+U search for the lowest filling of the orbitals, 2 runs (14 atoms, 15 k-points, spin-polarised, light settings): 7 s each on 4 vCPUs (AMD EPYC).", "PBEsol+U relaxation (14 atoms, 48 k-points, spin-polarised, 6 steps): 12 s on 16 vCPUs (AMD EPYC).", "PBEsol+U single point with band energies, 2 runs (14 atoms, 189 k-points, spin-polarised): 20 s (bands at 96 k-points) and 32 s (bands at 178 k-points) on 16 vCPUs (AMD EPYC).", "PBEsol+U DFPT permittivity and Born charges with their ground state (14 atoms, 75 k-points, further k-points of its own for the field's response, spin-polarised): 44 s on 16 vCPUs (AMD EPYC).", "phono3py, harmonic phonons, after a fit of force constants to given forces (14 atoms, 630 q-points): 65 s on 16 vCPUs (Intel Xeon).", "phono3py, phonon Boltzmann transport by relaxation times with three-phonon scattering, after a fit of force constants to given forces (14 atoms, 630 q-points): 3.2 min on 16 vCPUs (Intel Xeon).", "Together these used 13 vCPU-hours."]}}